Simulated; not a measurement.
{"formula": "ScPdAuIn", "space_group": "F-43m", "property": "plasma frequency and Fermi velocity", "method": {"name": "r²SCAN", "program": "The DFT code and BoltzTraP2 26.3.1", "known_error": "In our tests on 28 metals, its plasma frequencies missed the measured ones by 13% in the median and were mostly too high, most of all in the magnets Fe and FeSn, at 1.7 and 2.6 times the measured."}, "notes": ["BoltzTraP2 interpolated the bands from 256 irreducible k-points. The sums over the Fermi surface are at 300 K, without spin–orbit coupling. The plasma frequency is Drude's, unscreened. All electrons are taken to have one mean free path λ, which isn't calculated. Correlations that make electrons heavier are left out."], "values": {"plasma_frequency_eV": 5.77, "rms_fermi_velocity_1e5_m_per_s": 6.99, "resistivity_times_mean_free_path_1e-16_ohm_m2": 10.6}, "structure": {"cell": {"a": 6.634}, "sites": [["Sc", "4a", 0, 0, 0], ["Pd", "4c", 0.25, 0.25, 0.25], ["Au", "4d", 0.75, 0.75, 0.75], ["In", "4b", 0.5, 0.5, 0.5]], "relaxed_in": "r²SCAN", "starting_structure": "a calculated one from the Open Quantum Materials Database"}, "ground_state": {"method": "r²SCAN", "program": "dft", "energy_above_hull_meV_per_atom": 33, "magnetic_order": "none"}, "notes_on_the_results": {"notes": ["On their own k-mesh, these sums have 0.48 states per eV and atom at the Fermi level."]}, "run_times": {"this_property": ["r²SCAN single point with band energies, 5 runs (4 atoms, 9×9×9 k-mesh): from 6 s (bands at 45 k-points) to 18 s (bands at 320 k-points) on 4 vCPUs (AMD EPYC), summing to 60 s.", "BoltzTraP2, band interpolation and Boltzmann transport, 3 runs (4 atoms, 4 bands): from 9 s (45 irreducible k-points) to 9 s (256 irreducible k-points) on 4 vCPUs (AMD EPYC), summing to 27 s.", "Together these used 5.8 vCPU-minutes."]}}